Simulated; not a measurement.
{"formula": "CaLa2N", "space_group": "R-3m", "property": "relaxed structure and formation energy", "method": {"name": "r²SCAN+rVV10", "program": "dft"}, "notes": ["A learned potential took the relaxation's first steps, and DFT finished it. No distortion of lower symmetry was looked for, except any that an order of spins or orbitals brings, so the crystal may be unstable against one.", "The hull is built from a list of measured and predicted phases of these elements, in the same method. Most of those were relaxed by a learned potential and then loosely by DFT, which in a few left the potential's cell as it was.", "The states at the Fermi level are averaged over about 0.1 eV.", "The formation energy is relative to fcc Ca, double hcp La and N₂ molecules.", "r²SCAN+rVV10 can give a metal moments that are too large, or that the real one lacks, and can choose the wrong order."], "structure": {"cell": {"a": 3.782, "c": 29.115}, "sites": [["Ca", "3a", 0, 0, 0], ["La", "6c", 0, 0, 0.2146], ["N", "3b", 0, 0, 0.5]], "relaxed_in": "r²SCAN+rVV10", "before_relaxation": {"source": "a calculated one from the Alexandria database", "space_group": "R-3m", "cell": {"a": 3.725, "c": 29.934}, "sites": [["Ca", "3a", 0, 0, 0], ["La", "6c", 0, 0, 0.2137], ["N", "3b", 0, 0, 0.5]]}}, "values": {"formation_energy_eV_per_atom": -0.764, "energy_above_hull_meV_per_atom": 46, "cohesive_energy_eV_per_atom": 4.63, "band_gap_eV": 0.0, "states_at_fermi_level_per_eV_per_atom": 0.81, "unenhanced_sommerfeld_coefficient_mJ_per_K2_per_mol_of_atoms": 1.91, "density_g_per_cm3": 4.59, "volume_Å3_per_atom": 30.05, "magnetic_order": "antiferromagnetic", "kind_of_order_is_decided_in_this_method": true, "net_moment_μB_per_formula_unit": 0.0, "dimensions_of_bonding": 3, "is_polar": false, "nearest_neighbours_Å": {"La–N": 2.59, "Ca–Ca": 3.78}, "neighbours": {"Ca": "6 Ca at 3.78 Å and 6 La at 4.09 Å [cuboctahedron]", "La": "3 N at 2.59 Å, 9 La (3 at 3.54 and 6 at 3.78 Å) and 3 Ca at 4.09 Å", "N": "6 La at 2.59 Å [NLa₆ octahedron, angles 86 to 94°]"}, "lowest_mixture_of_other_formulas": [{"formula": "La4N3", "space_group": "R-3m", "share_of_atoms": 0.583, "formation_energy_eV_per_atom": -1.388, "structure_is_from": "OQMD"}, {"formula": "Ca", "share_of_atoms": 0.25}, {"formula": "La", "share_of_atoms": 0.167}], "energy_above_that_mixture_meV_per_atom": 46}, "notes_on_the_results": {"notes": ["Through its 3 N, La shares edges with 3 La, and corners with 9 La (La–N–La 94 to 180°). That count leaves out Ca.", "Another structure of this formula, one from Alexandria in space group P-3m1, lies 6 meV per atom below the crystal. That structure has a formation energy of −0.770 eV per atom and 30.0 Å³ per atom, and is listed with 4 atoms in its primitive cell. On its own mesh of k-points, that structure's gap is zero in r²SCAN+rVV10 (a full calculation may find another magnetic order, and a gap that differs by about 1 eV)."], "on_the_method": {"known_error": "On compounds with a large volume per atom in our tests, it missed measured formation enthalpies by 0.06 eV per atom and volumes by 1.7% on average. Its competing phases and elements may have used any of our builds. Put on one zero, their energies agreed within 0.13 meV per atom in nine of ten, but about one magnetic run in fifty ended in another state."}}, "run_times": {"relaxation_and_ground_state": ["The learned potential PET-MAD, first guess at the structure, which DFT may not use (4 atoms): 11 s on 4 vCPUs (AMD EPYC).", "r²SCAN+rVV10 single point, 7 runs: from 8 s (4 atoms, 338 k-points, light settings) to 35 s (8 atoms, 169 k-points, spin-polarised, light settings) on 4 vCPUs (Intel Xeon), summing to 2.7 min.", "r²SCAN+rVV10 single point, 3 runs (8 atoms, spin-polarised): from 24 s (196 k-points, light settings) to 29 s (1,323 k-points) on 16 vCPUs, summing to 80 s.", "r²SCAN+rVV10 relaxation, 4 runs (spin-polarised): from 21 s (4 atoms, 432 k-points, 4 steps) to 79 s (4 atoms, 2,646 k-points, 5 steps) on 16 vCPUs (Intel Xeon), summing to 2.7 min.", "r²SCAN+rVV10 single point with band energies (8 atoms, 1,323 k-points, bands at 148 k-points, spin-polarised): 1.8 min on 16 vCPUs (Intel Xeon).", "Together these used 1.8 vCPU-hours."]}}